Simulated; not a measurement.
{"formula": "RbCrCl3", "space_group": "P-1", "property": "relaxed structure and formation energy", "method": {"name": "r²SCAN+U+rVV10 (U = 1 eV on Cr)", "program": "dft", "known_error": "On oxides and halides with a U in our tests, it missed measured formation enthalpies by 0.03 eV per atom and volumes by 2% on average. Its competing phases and elements may have used one too. Put on one zero, their energies agreed within 0.13 meV per atom in nine of ten, but about one magnetic run in fifty ended in another state."}, "notes": ["A learned potential took the relaxation's first steps, and DFT finished it. No distortion of lower symmetry was looked for, except any that an order of spins or orbitals brings, so the crystal may be unstable against one.", "The hull is built from a list of measured and predicted phases of these elements, in the same method. Most of those were relaxed by a learned potential and then loosely by DFT, which in a few left the potential's cell as it was.", "The energies of the metals with a U, and of O₂, F₂ and Cl₂, each have a shift that is fitted to measured formation enthalpies.", "A label such as Cr1 counts that element's sites, in the structure's order.", "The formation energy is relative to bcc Rb, Cr's fitted energy and Cl₂'s fitted energy.", "Its gap is called direct or indirect in the zone of the magnetic cell, which is twice as large as the crystal's primitive cell and folds its bands.", "In our tests on five chlorides and bromides, the gap in r²SCAN with a U was up to 1.5 eV too narrow.", "r²SCAN+U+rVV10 can choose the wrong magnetic order, or give one to a crystal that really has none.", "With a U, an order of the d orbitals can distort a crystal far more than it really does."], "caution": "Some of these results are doubtful; see the notes after them.", "values": {"formation_energy_eV_per_atom": -1.752, "energy_above_hull_meV_per_atom": 0, "band_gap_eV": 1.64, "gap_is_direct": false, "least_direct_gap_eV": 1.66, "density_g_per_cm3": 3.12, "volume_Å3_per_atom": 25.94, "magnetic_order": "antiferromagnetic", "kind_of_order_is_decided_in_this_method": true, "net_moment_μB_per_formula_unit": 0.0, "dimensions_of_bonding": 3, "is_polar": false, "nearest_neighbours_Å": {"Cr–Cl": 2.39, "Rb–Cl": 3.34}, "neighbours": {"Rb": "12 Cl at 3.34 to 4.07 Å [RbCl₁₂ anticuboctahedron]", "Cr1": "6 Cl (2 at 2.39, 2 at 2.43 and 2 at 2.73 Å) [CrCl₆ octahedron, uneven bonds, angles 82 to 98°]", "Cr2": "6 Cl (2 at 2.39, 2 at 2.44 and 2 at 2.73 Å) [CrCl₆ octahedron, uneven bonds, angles 82 to 98°]", "Cl1": "2 Cr at 2.39 and 2.73 Å (74° apart) and 4 Rb (3 at 3.36 to 3.48 and 1 at 4.02 Å)", "Cl2": "2 Cr at 2.43 and 2.44 Å (79° apart) and 4 Rb (2 at 3.51, 1 at 3.66 and 1 at 3.86 Å)", "Cl3": "2 Cr at 2.39 and 2.73 Å (74° apart) and 4 Rb (3 at 3.34 to 3.49 and 1 at 4.07 Å)"}, "shortest_distances_of_other_pairs_Å": {"Cr–Cr": 3.1}, "lowest_mixture_of_other_formulas": [{"formula": "Rb4Cr3Cl10", "space_group": "I4/mmm", "share_of_atoms": 0.85, "formation_energy_eV_per_atom": -1.813, "structure_is_from": "Alexandria"}, {"formula": "CrCl2", "space_group": "Pnnm", "share_of_atoms": 0.15, "formation_energy_eV_per_atom": -1.346, "structure_is_from": "the Materials Project"}], "energy_above_that_mixture_meV_per_atom": -10}, "structure": {"cell": {"a": 6.209, "b": 6.907, "c": 6.92, "alpha": 61.02, "beta": 89.94, "gamma": 87.79}, "sites": [["Rb", "2i", 0.246, 0.6665, 0.6636], ["Cr", "1a", 0, 0, 0], ["Cr", "1d", 0.5, 0, 0], ["Cl", "2i", 0.1975, 0.165, 0.6652], ["Cl", "2i", 0.2419, 0.1585, 0.1563], ["Cl", "2i", 0.3103, 0.6648, 0.1636]], "relaxed_in": "r²SCAN+U+rVV10 (U = 1 eV on Cr)", "before_relaxation": {"source": "a calculated one from the Materials Project", "space_group": "C2/m", "cell": {"a": 12.379, "b": 7.101, "c": 6.313, "beta": 92.28}, "sites": [["Rb", "4i", 0.3342, 0, 0.2548], ["Cr", "2a", 0, 0, 0], ["Cr", "2c", 0, 0, 0.5], ["Cl", "4i", 0.1632, 0, 0.8095], ["Cl", "8j", 0.0801, 0.2376, 0.2802]]}}, "notes_on_the_results": {"notes": ["The crystal's relaxation began in space group C2/m with 10 atoms in the primitive cell, and didn't keep that symmetry.", "Through its 6 Cl, each Cr shares faces with 2 Cr. That count leaves out Rb.", "Another structure of this formula, one from the Materials Project in space group C2/c, is level with the crystal, and has nearly the same volume.", "Occupations of the d shells' natural orbitals, out of 1 for each spin, with U = 1 eV on Cr: Cr1, majority 0.99 × 2, 0.98 × 2, 0.28 and minority 0.18, 0.09, 0.06, 0.05, 0.04; Cr2, majority 0.99 × 2, 0.98 × 2, 0.28 and minority 0.18, 0.09, 0.06, 0.05, 0.04.", "The electrons with a U may settle in several states, and this is the lowest that a search found in this cell. The orbitals with a U have less symmetry than the starting structure, and the atoms were free to follow."]}, "run_times": {"relaxation_and_ground_state": ["The learned potential PET-OMat, first guess at the structure, which DFT may not use (10 atoms): 7 s on 4 vCPUs (Intel Xeon).", "r²SCAN+U+rVV10 single point, 7 runs (10 atoms, spin-polarised): from 9 s to 15 s (both of those: 48 k-points, light settings) on 4 vCPUs (AMD EPYC), summing to 88 s.", "r²SCAN+U+rVV10 single point, 39 runs (spin-polarised): from 6 s (10 atoms, 48 k-points, light settings) to 31 s (20 atoms, 72 k-points) on 16 vCPUs (AMD EPYC), summing to 8.2 min.", "r²SCAN+U+rVV10 search for the lowest filling of the orbitals, 3 runs (spin-polarised, light settings): from 23 s (10 atoms, 8 k-points) to 28 s (10 atoms, 12 k-points) on 4 vCPUs (AMD EPYC), summing to 77 s.", "r²SCAN+U+rVV10 relaxation, 7 runs (spin-polarised): from 13 s (10 atoms, 48 k-points, 7 steps) to 39 s (20 atoms, 24 k-points, 8 steps) on 16 vCPUs (AMD EPYC), summing to 2.7 min.", "r²SCAN+U+rVV10 single point with band energies, 3 runs (20 atoms, 72 k-points, spin-polarised): from 25 s (bands at 15 k-points) to 46 s (bands at 105 k-points) on 16 vCPUs (AMD EPYC), summing to 98 s.", "Together these used 3.5 vCPU-hours."]}}